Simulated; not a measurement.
{"formula": "RuSbS", "space_group": "P2_1/c", "property": "point defect", "of": {"defect": "Br on S's site"}, "method": {"name": "r²SCAN supercell at one k-point, searched from several starting structures in PBEsol, corrected for its size, and set against HSE06's band edges", "program": "VASP 6.6.1, with our DFT code for the band edges and the permittivity, and pydefect 0.10.1 for the correction"}, "notes": ["Charges from +1 to −1 were calculated, in a supercell of 72 atoms whose images lie 11.7 Å apart. There, at one mean-value k-point, away from Γ, VASP relaxed eleven defect structures with PBEsol, and then, with r²SCAN, the best at each charge that the defect held. A relaxation stops, often at its first step in the second functional, once it is predicted to gain under 4 meV more in the first or 8 meV in the second, and that gain is counted. One that runs out of steps may have up to 50 meV left. The size correction (after Kumagai and Oba) uses a static permittivity of 26 to 28 by axis.", "Br₂ is taken as no richer than at 1000 K and 1 bar, and all else is at 0 K."], "caution": "Some of these results are doubtful; see the notes after them.", "structure": {"cell": {"a": 6.221, "b": 6.158, "c": 6.232, "beta": 111.59}, "sites": [["Ru", "4e", 0.204, 0.0124, 0.1974], ["Sb", "4e", 0.3506, 0.6287, 0.1291], ["S", "4e", 0.1471, 0.1321, 0.8204]], "relaxed_in": "r²SCAN", "starting_structure": "a calculated one from the Materials Project"}, "values": {"host_band_gap_eV": 1.54, "stable_charges": [1, 0, -1], "transition_levels": [{"charges": "+1/0", "above_valence_band_eV": 0.97, "below_conduction_band_eV": 0.57}, {"charges": "0/-1", "above_valence_band_eV": 1.19, "below_conduction_band_eV": 0.35}], "formation_energy_with_fermi_level_at_valence_band_top_eV": {"+1": 0.92, "0": 1.89, "-1": 3.08}, "formation_energy_with_fermi_level_in_mid_gap_eV": 1.69, "growth_for_these_energies": {"favours_the_defect": "most", "chemical_potentials_from_elements_at_0_K_eV": {"Br": -1.08, "S": -1.18}, "in_equilibrium_with": ["Br₂ gas at 1000 K and 1 bar", "elemental Ru", "solid RuSb₂ from the Materials Project"]}, "unpaired_electrons": {"+1": 0, "0": 1, "-1": 0}, "capture_of_a_carrier": {"charge_before": 0, "captures": "hole", "zero_phonon_line_eV": 0.97, "relaxation_energy_eV": 0.18, "mean_phonon_energy_meV": 30, "huang_rhys_factor": 6.2, "classical_barrier_to_nonradiative_capture_eV": 0.84, "emission_peak_if_radiative_eV": 0.79, "emission_width_at_300_K_eV": 0.24}}, "ground_state": {"method": "r²SCAN", "program": "our DFT code", "energy_above_hull_meV_per_atom": 0, "magnetic_order": "none"}, "repeats": [{"of": "the study of a defect", "report": ["With r²SCAN, our DFT code recomputed the charge states that are stable or nearly so, on VASP's structures, with its own PAW files and elemental energies. The conditions of growth, the permittivity and HSE06's shift of the band edges weren't recomputed. Our DFT code's orbitals weren't examined, so VASP's runs decide which states count, and which of them move with a band edge. VASP's values are in brackets. Counting from the valence-band top, it has (+1/0) at 0.97 eV (0.97 eV); (0/−1) at 1.19 eV (1.19 eV). The defect's formation energy in mid-gap is 1.67 eV (1.69 eV), and its emission peaks at 0.79 eV (0.79 eV). The band is 0.24 eV wide (0.24 eV) at 300 K, but that keeps the phonons' energy from VASP's forces. The light is that of the transition that was picked from VASP's levels, and its relaxation is 0.19 eV (0.18 eV)."], "run_times": {"this_calculation": ["Our DFT code, r²SCAN single point, 5 runs (72 atoms, 1 k-point): from 49 s (charged cell) to 2.1 min (spin-polarised) on 4 vCPUs (Intel Xeon), summing to 5.7 min.", "pydefect, finite-size charge corrections, 3 runs: 2 s each on 4 vCPUs (AMD EPYC), summing to 6 s.", "Our DFT code, r²SCAN single point with band energies (12 atoms, 96 k-points, bands at 26 k-points): 31 s on 4 vCPUs (Intel Xeon).", "Together these used 25 vCPU-minutes."]}}], "notes_on_the_results": {"notes": ["Aligned by the mean electrostatic potential, HSE06's valence-band top lies 0.35 eV below r²SCAN's, and its conduction-band bottom 0.14 eV above r²SCAN's, whose gap is 1.05 eV with the supercell's settings. These values leave out spin–orbit coupling, which hardly changes the ground state's gap. Unless it is said below, a deep level stays put while those edges move, so its depth changes by that edge's shift.", "At a charge of +1, it has 3 Ru at 2.43 to 2.47 Å and 1 Sb at 2.76 Å, where S had 3 Ru at 2.32 to 2.39 Å and 1 Sb at 2.59 Å. At a charge of 0, with one unpaired electron and 63% of the atoms' spin on two Ru, it has 3 Ru at 2.49 to 2.54 Å and 1 Sb at 2.73 Å, where S had 3 Ru at 2.32 to 2.39 Å and 1 Sb at 2.59 Å. At a charge of −1, it has 3 Ru at 2.52 to 2.60 Å and 1 Sb at 2.72 Å, where S had 3 Ru at 2.32 to 2.39 Å and 1 Sb at 2.59 Å.", "At a charge of 0 the defect can capture a hole from the valence-band top, which frees 0.97 eV. The atoms then move, by 1.4 amu^½ Å in mass-weighted distance, and give 0.18 eV to phonons, so the emission peaks at 0.79 eV. Of that relaxation, 0.03 eV is the correction for the cell's size, mostly for the ions' polarisation beyond it. The motion and its forces are only those within the cell. By the forces that set off that motion, the phonons' mean energy is 30 meV, and so the Huang–Rhys factor is 6.2. That makes the band 0.17 eV wide at half its height in the cold, and 0.24 eV at 300 K. The two states' parabolas cross 0.84 eV up, which is the classical barrier to capture without light. Any error in HSE06's gap passes into these energies. Stiff modes rule the phonons' mean energy, so the Huang–Rhys factor is a lower bound. In our tests in GaN, this method's emission peaks were 0.15 to 0.9 eV too low.", "The charge 0 is stable by only 0.11 eV, which is within this method's error, so it may not be stable at all. Only the nearest neighbours are listed, so longer bonds may be left out.", "The remaining notes are on the crystal's structure and ground state.", "Without spin–orbit coupling, a narrow gap in r²SCAN of a compound of Sb, Te, Hg or Tl can be too wide as well as too narrow."], "on_the_method": {"known_error": "Twenty donors' levels were 0.15 eV from measured ones on average, but the seven deeper than 0.1 eV were 0.4 off and the worst 1.4; formation energies were 0.5 eV off for Schottky and Frenkel pairs, nearly all in halides, and a like calculation of neutral oxygen vacancies was 0.8 eV off."}}, "run_times": {"this_property": ["Our DFT code, r²SCAN single point (12 atoms, 40 k-points): 8 s on 4 vCPUs (Intel Xeon).", "Our DFT code, HSE06 single point with band energies (12 atoms, 72 k-points, bands at 6 k-points): 2.6 min on 16 vCPUs (Intel Xeon).", "Our DFT code, r²SCAN single point with band energies (12 atoms, 96 k-points, bands at 4 k-points): 9 s on 4 vCPUs (Intel Xeon).", "Our DFT code, r²SCAN DFPT Γ-point phonons, permittivity and Born charges with their ground state (12 atoms, 5×5×5 k-mesh, further k-points of its own for the field's response): 84 s on 16 vCPUs (AMD EPYC).", "pydefect, finite-size charge corrections, 12 runs: 2 to 3 s each on 4 vCPUs (AMD EPYC), summing to 30 s.", "Its runs, timed or not, include those on the perfect crystal, and any on an element, but not those behind its hull of competing phases."]}}